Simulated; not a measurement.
{"material": "amorphous Si₇₉C₂₁ at 2.414 g/cm³", "family": "covalent amorphous films", "design": {"base": "Si", "second": "C", "second_percent": 21, "third": null, "third_percent": 0, "fourth": null, "fourth_percent": 0, "packing": 100}, "nominal_atomic_percent": {"C": 21.0, "Si": 79.0}, "method": "One cell of this glass, which learned potentials quenched from the melt and DFT then relaxed. One cell's values scatter about the glass's. Springs hindered gas molecules from forming while it was hot, and where there is Si they also hinder any O from bonding to C or H. The density is an input. So fast a quench leaves far more dangling bonds than a real film has, and the composition may really crystallise or unmix. VASP then calculated the cells in r²SCAN+rVV10 at one k-point, without spin. A learned potential proposes how the ions follow a strain or a field, and directions in which it slides are pinned. That can leave one cell's modulus a fifth too high. The moduli are Voigt's averages, an upper bound. Neighbours are counted within 0.4 Å of the sum of their covalent radii but not across four-membered rings, and their means are over the atoms other than hydrogen. The mean bond length averages each kind of bond's median, and leaves out bonds to hydrogen. The formation energy is from the elements' crystals and molecules, with no correction. The electrons' responses are plain r²SCAN's. The spectrum is of independent electrons on a finer mesh, with the empty bands raised by HSE06's shift. The index is at 633 nm, from ε∞ in a finite field, with that spectrum's dispersion.", "check_against_measurements": {"summary": "Against measurements on deposited films, at their measured densities, this method's mean error, and its root-mean-square error in a change, were: Young's modulus 15% high and 31% (9 cases, and 4 with no value); index 31% high and 76% (10 cases, and 7 with no value); dielectric constant κ 4% low and 23% (13 cases, and 1 with no value). Over amorphous materials of all sorts, they were 1% high and 2% for 50 bond lengths, and 1% high and 13% for 53 coordination numbers. The index did no better than predicting no change. No formation energy or thermal conductivity was compared.", "properties": {"Young's modulus": {"bar": "missed, with an error in a change of 31%, against a bar of 22% and 143% for predicting no change", "least_change_taken_as_resolved": "37%"}, "dielectric constant κ": {"bar": "missed, with an error in a change of 23%, against a bar of 15% and 40% for predicting no change", "least_change_taken_as_resolved": "27%"}, "mean bond length": {"bar": "missed, with an error in a change of 2.7% among films, against a bar of 2% and 22% for predicting no change", "least_change_taken_as_resolved": "4%"}, "mean coordination number": {"bar": "missed, with an error in a change of 13% (15% among films), against a bar of 10% and 69% for predicting no change", "least_change_taken_as_resolved": "17%"}}, "failed": {"refractive index": "an error in a change of 76%, against a bar of 3.5% and 18% for predicting no change"}}, "atoms_in_the_cell": {"C": 21, "Si": 79}, "density_g_per_cm3": 2.414, "youngs_modulus_gpa": 129.198, "mean_coordination": 3.94, "mean_bond_length_angstrom": 2.194, "formation_energy_ev_per_atom": 0.265, "pressure_gpa": -3.585, "bulk_modulus_gpa": 74.756, "shear_modulus_gpa": 53.302, "failures": [], "structure_from_the_learned_potential": {"cubic_cell_side_angstrom": 11.934, "positions_angstrom": {"C": [[1.818, 4.746, 5.71], [4.59, 0.31, 5.573], [7.167, 4.379, 4.811], [4.455, 3.15, 6.328], [3.87, 3.289, 1.357], [4.732, 0.85, 8.392], [7.256, 2.232, 6.899], [8.503, 1.629, 4.01], [6.932, 1.624, 1.354], [6.46, 11.188, 3.218], [9.986, 3.279, 5.858], [4.18, 5.033, 3.962], [3.66, 0.924, 11.42], [3.569, 0.314, 2.433], [1.109, 1.818, 1.519], [5.513, 2.249, 3.625], [1.413, 4.729, 2.423], [1.978, 1.547, 7.068], [6.373, 4.711, 1.913], [2.575, 2.448, 4.093], [7.758, 3.607, 11.379]], "Si": [[5.455, 1.614, 6.777], [3.026, 9.962, 7.687], [10.589, 4.903, 6.467], [1.601, 2.02, 8.913], [5.49, 10.693, 4.799], [7.839, 0.514, 9.831], [8.901, 6.651, 1.988], [2.083, 8.047, 4.639], [9.662, 8.233, 3.583], [7.106, 9.632, 6.257], [0.771, 5.012, 7.245], [5.375, 3.723, 4.754], [3.384, 0.234, 7.111], [9.554, 0.012, 4.308], [7.387, 8.081, 0.617], [3.784, 9.303, 3.444], [8.343, 10.384, 3.003], [9.315, 2.896, 2.783], [0.911, 1.851, 3.438], [0.571, 3.616, 1.096], [5.7, 11.369, 9.258], [5.637, 2.975, 1.911], [10.535, 2.171, 7.304], [1.159, 8.985, 6.612], [11.117, 2.845, 9.602], [2.604, 2.992, 5.868], [4.455, 1.9, 9.999], [0.937, 4.186, 10.723], [0.11, 7.18, 7.73], [6.928, 1.096, 3.17], [11.058, 3.317, 4.239], [8.491, 10.314, 0.685], [4.801, 11.354, 11.525], [2.08, 11.017, 2.668], [4.97, 7.505, 9.099], [4.095, 4.54, 11.84], [5.498, 6.025, 3.06], [3.161, 3.878, 9.651], [8.286, 5.726, 8.988], [3.18, 5.998, 5.309], [10.367, 5.149, 0.632], [6.784, 6.801, 10.552], [1.381, 6.468, 1.624], [0.73, 0.077, 0.78], [4.005, 1.24, 3.987], [8.516, 1.037, 7.656], [5.107, 7.939, 1.811], [3.027, 3.948, 2.932], [2.039, 0.317, 10.695], [0.144, 11.813, 4.308], [4.916, 10.97, 2.009], [4.899, 6.433, 6.908], [0.327, 0.691, 6.58], [6.733, 6.173, 5.206], [11.401, 10.565, 7.43], [0.578, 5.11, 4.186], [9.104, 11.03, 6.5], [10.696, 11.042, 11.697], [0.154, 7.412, 3.492], [8.193, 2.906, 5.418], [4.731, 4.324, 7.762], [3.072, 1.628, 1.131], [6.93, 0.155, 0.195], [9.875, 1.157, 10.944], [7.869, 4.747, 3.027], [8.408, 7.746, 5.584], [0.175, 6.244, 11.565], [6.465, 4.879, 0.02], [6.975, 3.743, 8.183], [0.571, 7.77, 9.905], [6.765, 2.581, 10.161], [2.952, 7.918, 10.37], [3.441, 6.877, 0.507], [9.642, 6.807, 7.375], [8.515, 2.377, 0.641], [11.736, 9.996, 9.766], [2.212, 10.116, 9.874], [5.427, 9.463, 7.983], [9.313, 4.377, 10.603]]}}, "structure_relaxed_by_dft": {"cubic_cell_side_angstrom": 11.934, "positions_angstrom": {"C": [[1.836, 4.721, 5.703], [4.629, 0.268, 5.562], [7.175, 4.36, 4.808], [4.47, 3.126, 6.318], [3.861, 3.296, 1.357], [4.736, 0.861, 8.407], [7.278, 2.254, 6.928], [8.498, 1.626, 4.021], [6.928, 1.611, 1.341], [6.5, 11.162, 3.208], [10.008, 3.264, 5.846], [4.192, 5.025, 3.966], [3.611, 0.973, 11.396], [3.484, 0.296, 2.404], [1.04, 1.89, 1.505], [5.496, 2.213, 3.609], [1.43, 4.777, 2.438], [2.012, 1.494, 6.985], [6.388, 4.673, 1.926], [2.573, 2.429, 4.066], [7.765, 3.609, 11.396]], "Si": [[5.472, 1.595, 6.775], [3.047, 9.927, 7.702], [10.622, 4.793, 6.66], [1.532, 2.16, 8.731], [5.562, 10.635, 4.811], [7.792, 0.528, 9.812], [8.902, 6.642, 2.038], [2.144, 8.06, 4.598], [9.66, 8.243, 3.613], [7.167, 9.63, 6.307], [0.854, 4.914, 7.308], [5.378, 3.69, 4.74], [3.411, 0.195, 7.098], [9.565, 0.034, 4.287], [7.386, 8.061, 0.638], [3.968, 9.244, 3.494], [8.38, 10.422, 2.964], [9.342, 2.874, 2.783], [0.879, 1.881, 3.433], [0.544, 3.688, 1.112], [5.67, 11.375, 9.296], [5.622, 2.947, 1.902], [10.572, 2.156, 7.321], [1.197, 8.915, 6.614], [11.032, 2.914, 9.631], [2.629, 2.967, 5.825], [4.433, 1.957, 9.996], [0.913, 4.247, 10.744], [0.165, 7.096, 7.748], [6.927, 1.081, 3.174], [11.082, 3.34, 4.23], [8.489, 10.309, 0.64], [4.72, 11.353, 11.566], [1.962, 10.946, 2.489], [4.942, 7.494, 9.119], [4.091, 4.57, 11.855], [5.519, 5.979, 3.06], [3.118, 3.923, 9.676], [8.275, 5.741, 9.004], [3.188, 5.99, 5.303], [10.367, 5.194, 0.653], [6.763, 6.792, 10.572], [1.385, 6.513, 1.646], [0.672, 0.178, 0.704], [3.982, 1.196, 3.962], [8.549, 1.041, 7.663], [5.154, 7.882, 1.857], [3.03, 3.951, 2.934], [1.974, 0.418, 10.61], [0.099, 11.811, 4.259], [4.822, 10.935, 2.065], [4.911, 6.441, 6.896], [0.339, 0.668, 6.531], [6.736, 6.166, 5.199], [11.444, 10.536, 7.39], [0.585, 5.135, 4.183], [9.131, 11.03, 6.484], [10.67, 11.04, 11.647], [0.175, 7.458, 3.506], [8.203, 2.901, 5.423], [4.708, 4.328, 7.751], [3.022, 1.647, 1.127], [6.873, 0.144, 0.2], [9.84, 1.157, 10.954], [7.893, 4.711, 3.025], [8.43, 7.709, 5.622], [0.17, 6.305, 11.586], [6.469, 4.883, 0.049], [6.96, 3.757, 8.197], [0.571, 7.782, 9.904], [6.744, 2.599, 10.17], [2.94, 7.989, 10.412], [3.447, 6.915, 0.533], [9.687, 6.769, 7.418], [8.52, 2.371, 0.658], [11.726, 9.98, 9.73], [2.199, 10.191, 9.87], [5.455, 9.461, 8.019], [9.31, 4.411, 10.625]]}}, "run_times": ["melt and quenches on learned NEPs in LAMMPS, and an anneal on PET-MAD-S 1.6, 6 runs (100 atoms): 2,716 to 4,899 s each on 4 vCPUs (AMD EPYC).", "r²SCAN+rVV10 relaxation in VASP, 6 runs (100 atoms): 357 to 1,135 s each on 16 vCPUs (AMD EPYC, Intel Xeon).", "r²SCAN response to a field in VASP, with no result, 2 runs: 71 to 100 s each on 16 vCPUs (AMD EPYC).", "r²SCAN+rVV10 elastic constants in VASP, 6 runs (100 atoms): 711 to 1,184 s each on 16 vCPUs (AMD EPYC, Intel Xeon).", "HSE06 levels in VASP, 4 runs (100 atoms): 75 to 104 s each on 16 vCPUs (AMD EPYC).", "r²SCAN optical spectrum in VASP, 4 runs (100 atoms): 387 to 785 s each on 16 vCPUs (AMD EPYC, Intel Xeon).", "r²SCAN response to a field in VASP, 2 runs (100 atoms): 1,871 to 2,325 s each on 16 vCPUs (AMD EPYC).", "r²SCAN+rVV10 force constants in VASP, 2 runs (100 atoms): 683 to 717 s each on 16 vCPUs (AMD EPYC)."]}